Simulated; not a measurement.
{"formula": "KSe3", "space_group": "C2", "property": "large polarons", "method": {"name": "r²SCAN+rVV10, by Fröhlich's model and Feynman's solution of it, from the band masses, the Born charges and the vibrations at Γ, with the response to a field in r²SCAN", "program": "dft", "known_error": "In our tests on six simple semiconductors and halides, the electrons' coupling lay within 20% of the value that follows from measurements in five (listed by Devreese, arXiv:cond-mat/0004497) and was half of it in CuCl (whose measured phonon we took from memory), and holes, edges of d or f bands and compounds of Pb, Bi or Po weren't tested."}, "notes": ["Spin–orbit coupling is left out. Where an edge is made of the levels of Se, other than s levels, it can change that carrier's mass severalfold, and the other values change with the mass.", "Masses are in electron masses, at the polar phonons' energy from each band edge, and α is the Fröhlich coupling. The model leaves out short-range forces, which can trap a carrier whatever its α.", "Here k is in the reciprocal vectors of the cell that is given."], "caution": "Some of these results are doubtful; see the notes after them.", "structure": {"cell": {"a": 11.207, "b": 5.376, "c": 8.107, "beta": 95.52}, "sites": [["K", "4c", 0.0728, 0, 0.2547], ["Se", "4c", 0.1349, 0.5089, 0.7045], ["Se", "4c", 0.1113, 0.4958, -0.0078], ["Se", "4c", 0.1966, 0.91, 0.6355]], "relaxed_in": "r²SCAN+rVV10", "starting_structure": "a calculated one from the Materials Project"}, "values": {"electron_frohlich_coupling": null, "electron_polaron_binding_meV": null, "electron_polaron_mass_m_e": null, "hole_frohlich_coupling": null, "hole_polaron_binding_meV": null, "hole_polaron_mass_m_e": null, "mean_longitudinal_polar_phonon_meV": null}, "ground_state": {"method": "r²SCAN+rVV10", "program": "dft", "energy_above_hull_meV_per_atom": 67, "magnetic_order": "none"}, "notes_on_the_results": {"notes": ["A polar vibration is so soft that the coupling depends on small errors in the forces. The lowest polar one lies at 17 cm⁻¹, and its kinetic energy is 92% Se. Adding (2.5 meV)² to the square of each vibration's energy changes the coupling by more than our limit of 8%.", "ε∞ is 7.50 and ε₀ is 12.4, and 1/ε∞ − 1/ε₀, as a mean over directions, is 0.0552. The longitudinal polar modes that screen most lie between 2 and 20 meV. One mean stands for them only roughly. Of all this, only ε∞ counts as a value.", "Electrons, at a point near k = (1, 0.16, −0.5): the conductivity mass is 0.55, and α uses ⟨√m⟩² = 0.60. Summed over the polar modes, α is 1.95, and with a mean phonon of 8 meV the length √(ħ/2mω) is 27.4 Å. The polaron is bound by 16.9 meV, and its mass is 0.80. By direction and band, the masses run from about 0.32 to 1.1 or more, so one mass stands for them only roughly. Another valley at a point near k = (0.17, 0, 0.08), 0.10 eV further from the gap, is left out. None of these numbers for the electrons counts as a value, since they rest on that soft vibration.", "Holes, at the zone-boundary point k = (1, 0, −0.5): the conductivity mass is 0.73, and α uses ⟨√m⟩² = 0.79. Summed over the polar modes, α is 2.23, and with a mean phonon of 8 meV the length √(ħ/2mω) is 24.2 Å. The polaron is bound by 18.9 meV, and its mass is 1.2. By direction and band, the masses run from about 0.44 to 1.6 or more, so one mass stands for them only roughly. None of these numbers for the holes counts as a value, since they rest on that soft vibration.", "The lowest vibration at Γ, at 17 cm⁻¹, is too near zero to tell whether the crystal would distort.", "With so narrow a calculated gap, ε∞ and a light band's mass can be far off, and the polarons' values with them.", "The remaining notes are on the crystal's structure and ground state.", "The crystal's relaxation moved far from the starting structure.", "Another structure of this formula, one built by analogy with a form of KS₃, in space group P2_1/c, lies 55 meV per atom below the crystal.", "At its size, the gap in r²SCAN+rVV10 is typically 20 to 40% too narrow, by our tests, and can be under half the real one."]}, "run_times": {"this_property": ["r²SCAN+rVV10 finite-difference Γ-point phonons with their ground state, 2 runs (8 atoms): 1.7 min (180 k-points) and 8.0 min (726 k-points) on 16 vCPUs (AMD EPYC).", "r²SCAN DFPT permittivity and Born charges with their ground state (8 atoms, 180 k-points, further k-points of its own for the field's response): 63 s on 16 vCPUs (AMD EPYC).", "r²SCAN+rVV10 single point with band energies, 2 runs (8 atoms, 96 k-points): 21 s (bands at 105 k-points) and 26 s (bands at 197 k-points) on 16 vCPUs (Intel Xeon).", "r²SCAN+rVV10 single point with band energies, 4 runs (8 atoms, 96 k-points): from 24 s (bands at 1 k-point) to 29 s (bands at 22 k-points) on 4 vCPUs (Intel Xeon), summing to 1.8 min.", "Together these used 3.2 vCPU-hours."]}}